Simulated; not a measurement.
{"formula": "PtHg", "space_group": "P4/mmm", "property": "relaxed structure and ground state", "method": {"name": "BEEF-vdW", "program": "VASP 6.6.1", "in_general": "The crystal is relaxed with density functional theory in VASP, a plane-wave PAW code, using BEEF-vdW, a nonlocal van der Waals functional that was trained on molecules, solids and surfaces, with spin. DFT starts from a learned potential's guess (PET-MAD or PET-OMat) where that lies near the starting structure, and from the starting structure too where the guess goes far. A few collinear magnetic orders are tried wherever a moment survives, and the relaxation keeps the starting symmetry unless such an order lowers it. All this is at 0 K, for perfectly ordered crystals, without zero-point energy, spin–orbit coupling or a Hubbard U. VASP gives the energies, forces and stresses, and our own optimiser moves the atoms and the cell, with the stress corrected for the finite cutoff."}, "structure": {"cell": {"a": 3.065, "c": 3.979}, "sites": [["Pt", "1a", 0, 0, 0], ["Hg", "1d", 0.5, 0.5, 0.5]], "relaxed_in": "BEEF-vdW", "starting_structure": "a measured one from the Crystallography Open Database", "before_relaxation": {"space_group": "P4/mmm", "cell": {"a": 2.971, "c": 3.825}, "sites": [["Pt", "1a", 0, 0, 0], ["Hg", "1d", 0.5, 0.5, 0.5]]}}, "values": {"volume_Å3_per_atom": 18.69, "density_g_per_cm3": 17.58, "formation_energy_eV_per_atom": 0.155, "band_gap_eV": 0.0, "magnetic_order": "none"}, "measured": ["Measured at an unlisted temperature: a = 2.971 Å and c = 3.825 Å (Monatshefte für Chemie 84, 692, 1953; COD 1523215). The relaxed volume is 10.7% larger."], "notes_on_the_results": {"notes": ["Relaxed PtHg: space group P4/mmm, 2 atoms in the primitive cell, 18.69 Å³ per atom, 17.58 g/cm³", "Neighbours: Pt has 8 Hg at 2.94 Å and 4 Pt at 3.07 Å [cuboctahedron]. Hg has 8 Pt at 2.94 Å and 4 Hg at 3.07 Å [cuboctahedron].", "Formation energy: 0.155 eV per atom, from fcc Pt (space group Fm-3m, ferromagnetic in BEEF-vdW, unlike the real metal) and fcc Hg (space group Fm-3m, not its usual form; BEEF-vdW hardly binds mercury, so this is a much expanded insulator, and not the metal).", "Magnetism: no moments. No lower state came from starting with parallel spins.", "Band gap (BEEF-vdW): none, so it is a metal. The density of states at the Fermi level, averaged over about 0.1 eV, is 0.26 per eV per atom."]}, "run_times": {"this_calculation": ["VASP, BEEF-vdW single point, 3 runs (2 atoms, light settings): from 20 s (1,008 k-points) to 24 s (150 k-points, spin-polarised) on 16 vCPUs, summing to 65 s.", "The learned potential PET-OMat, finite-difference Hessian to precondition DFT's relaxation, 2 runs (2 atoms): 7 to 10 s each on 4 vCPUs (Intel Xeon).", "VASP, BEEF-vdW relaxation, 2 runs (2 atoms, 3 steps): 46 s (1,134 k-points) and 2.9 min (2,880 k-points) on 16 vCPUs (AMD EPYC).", "VASP, BEEF-vdW single point with band energies (2 atoms, 1,134 k-points, bands at 258 k-points): 35 s on 16 vCPUs (Intel Xeon).", "Together these used 86 vCPU-minutes."]}}